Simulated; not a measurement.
{"material": "amorphous In₀.₇B₀.₃O₁.₀₉N₀.₂₇ on 4H-SiC", "family": "amorphous insulators on GaN and silicon carbide", "design": {"channel": "4H-SiC", "host": "In", "guest": "B", "share": 0.3, "nitrogen": 0.2}, "what": "one cell of amorphous In₀.₇B₀.₃O₁.₀₉N₀.₂₇", "formula": "In37B16N15O57", "method": "Quenched from the melt with the learned potential PET-MAD, which also gave the vibrations, and relaxed with its cell in r²SCAN (our DFT code). The gap with vibrations is from one snapshot, so its difference from the gap at rest is noisy. A gap is at Γ. It passes over one filled level for every 20 anions, and up to as many empty ones that are spread over fewer than ten atoms. The optical permittivity is from r²SCAN in VASP.", "check_against_measurements": {"summary": "Barriers for holes were compared with 18 photoemission values from three groups, mostly of simple oxides on GaN. A change of insulator within one group's values was 0.63 eV off, against 1.03 eV for predicting no change, but among the metal oxides alone it was hardly better than predicting no change. Barriers for electrons failed the same check (1.6 eV off, no better than no change), and oxynitrides, the interface's own dipole and the other properties are unchecked.", "properties": {"barrier for holes": {"bar": "missed, with an error in a change of 0.63 eV, where 0.5 was allowed and predicting no change gives 1.03", "least_change_taken_as_resolved": "0.65 eV"}}, "failed": {"barrier for electrons": "an error in a change of 1.63 eV, against a bar of 0.50 and 1.60 for predicting no change"}}, "caveats": ["By our own rule, a cell is partly crystallised if its cations' strongest Bragg peak is over half a perfect crystal's. Glassy ones have 0.15 to 0.4 of it, and some lie between.", "The hybrid's gaps of these glasses can miss those of real films by about 2 eV either way. Silica's is 9.9 eV against a measured 8.9 (Afanas'ev and Stesmans, 2000), and MgO's barriers on GaN are 2.3 eV for holes and 0.1 for electrons, against a measured 1.2 and 2.8 (Supardan and colleagues, 2019)."], "caution": "Some of these results are doubtful; see the notes after them.", "quench_ps": 14.1, "partly_crystallised": false, "density_g_cm3": 5.777, "optical_permittivity_zz": 4.424, "gap_ev": {"r2scan": 1.358, "hse06": 2.25, "dielectric_dependent_pbe0": 2.773, "dielectric_dependent_pbe0_with_vibrations": 2.76}, "cations": {"B": {"anions_around": 3.188, "median_bond_angstrom": 1.403}, "In": {"anions_around": 5.081, "median_bond_angstrom": 2.177}}, "largest_force_left_ev_angstrom": 0.034, "structure_from_learned_potential": {"lattice_angstrom": [[11.664, 0.0, 0.0], [0.0, 11.664, 0.0], [0.0, 0.0, 11.664]], "sites_fractional": [["O", 0.8477, 0.9662, 0.8435], ["O", 0.3088, 0.6457, 0.3717], ["O", 0.3658, 0.604, 0.1871], ["N", 0.3128, 0.7944, 0.6477], ["B", 0.7931, 0.0368, 0.7658], ["O", 0.846, 0.2951, 0.7445], ["In", 0.164, 0.6156, 0.2243], ["O", 0.7748, 0.4263, 0.1298], ["B", 0.7792, 0.3968, 0.4334], ["O", 0.8572, 0.6548, 0.5431], ["O", 0.8407, 0.3329, 0.3551], ["O", 0.0887, 0.0533, 0.9973], ["In", 0.6542, 0.526, 0.2288], ["N", 0.033, 0.855, 0.1818], ["B", 0.5884, 0.0227, 0.84], ["O", 0.1707, 0.5388, 0.5344], ["B", 0.4005, 0.6277, 0.3012], ["B", 0.1712, 0.4218, 0.5319], ["B", 0.3925, 0.3844, 0.5933], ["B", 0.1246, 0.3437, 0.1834], ["In", 0.7343, 0.7901, 0.494], ["In", 0.1237, 0.2278, 0.9622], ["In", 0.7768, 0.2169, 0.5876], ["In", 0.8007, 0.2631, 0.1845], ["O", 0.4175, 0.5032, 0.5614], ["In", 0.4754, 0.8119, 0.7395], ["In", 0.6689, 0.7796, 0.1446], ["O", 0.1094, 0.0104, 0.6745], ["B", 0.6211, 0.6396, 0.6967], ["O", 0.0767, 0.3829, 0.4694], ["O", 0.3241, 0.113, 0.5986], ["In", 0.3021, 0.1264, 0.1952], ["O", 0.512, 0.6237, 0.334], ["N", 0.8155, 0.8088, 0.0271], ["In", 0.3068, 0.6446, 0.551], ["O", 0.8843, 0.1227, 0.4671], ["In", 0.9633, 0.9772, 0.545], ["B", 0.9019, 0.7256, 0.646], ["O", 0.8248, 0.3979, 0.543], ["O", 0.843, 0.6821, 0.7498], ["O", 0.4511, 0.9615, 0.5051], ["O", 0.8691, 0.8431, 0.623], ["In", 0.9277, 0.4698, 0.0494], ["In", 0.4116, 0.2916, 0.906], ["N", 0.7444, 0.1717, 0.0303], ["O", 0.0272, 0.7067, 0.6564], ["O", 0.6566, 0.5281, 0.6773], ["N", 0.1466, 0.1508, 0.3887], ["O", 0.6119, 0.2634, 0.6746], ["O", 0.1275, 0.946, 0.4452], ["N", 0.5878, 0.6788, 0.8116], ["B", 0.5089, 0.9359, 0.4073], ["In", 0.5576, 0.2893, 0.3654], ["O", 0.6262, 0.9239, 0.9041], ["O", 0.6863, 0.0804, 0.7848], ["N", 0.2598, 0.3524, 0.5832], ["O", 0.0791, 0.4003, 0.9706], ["In", 0.1991, 0.2041, 0.6934], ["N", 0.2718, 0.1779, 0.8622], ["In", 0.5113, 0.1172, 0.5999], ["N", 0.3745, 0.4645, 0.965], ["In", 0.2064, 0.7733, 0.8006], ["In", 0.5691, 0.1367, 0.0988], ["In", 0.9886, 0.5439, 0.4937], ["O", 0.0619, 0.8371, 0.8799], ["In", 0.8284, 0.4947, 0.7234], ["In", 0.7694, 0.9899, 0.0142], ["N", 0.1779, 0.9965, 0.2456], ["B", 0.1498, 0.0321, 0.3625], ["O", 0.1675, 0.2396, 0.1402], ["O", 0.6235, 0.9097, 0.4065], ["O", 0.6531, 0.1801, 0.257], ["O", 0.0389, 0.6413, 0.3529], ["N", 0.1643, 0.6036, 0.776], ["O", 0.5276, 0.3962, 0.2201], ["O", 0.2359, 0.7956, 0.2073], ["In", 0.2646, 0.9464, 0.5671], ["O", 0.0318, 0.2551, 0.6698], ["In", 0.9943, 0.2422, 0.3829], ["In", 0.0008, 0.7605, 0.0251], ["In", 0.3427, 0.7462, 0.0618], ["In", 0.5491, 0.5365, 0.9257], ["O", 0.9781, 0.1875, 0.8555], ["N", 0.6713, 0.4431, 0.3992], ["O", 0.7466, 0.6941, 0.2864], ["B", 0.4575, 0.9217, 0.1917], ["In", 0.7428, 0.2938, 0.9002], ["O", 0.8999, 0.1249, 0.2442], ["B", 0.1536, 0.8756, 0.2133], ["O", 0.4363, 0.3635, 0.712], ["N", 0.3512, 0.837, 0.8991], ["B", 0.5507, 0.3373, 0.7406], ["O", 0.8224, 0.46, 0.9014], ["O", 0.1858, 0.6555, 0.0352], ["O", 0.4525, 0.3018, 0.5163], ["B", 0.0635, 0.6037, 0.7098], ["In", 0.5778, 0.558, 0.4977], ["O", 0.4108, 0.2332, 0.0816], ["In", 0.0158, 0.035, 0.1549], ["O", 0.8572, 0.8922, 0.3945], ["N", 0.5973, 0.7152, 0.599], ["In", 0.0251, 0.0033, 0.8332], ["O", 0.4495, 0.948, 0.3052], ["O", 0.4199, 0.0062, 0.115], ["In", 0.7467, 0.0389, 0.3419], ["O", 0.0001, 0.5065, 0.6823], ["In", 0.918, 0.7515, 0.2843], ["O", 0.0105, 0.3537, 0.2018], ["In", 0.7414, 0.7733, 0.8656], ["O", 0.2036, 0.4298, 0.2077], ["In", 0.2923, 0.2282, 0.4513], ["O", 0.5049, 0.994, 0.7449], ["O", 0.8529, 0.0727, 0.6741], ["In", 0.2074, 0.5153, 0.9196], ["B", 0.9562, 0.2468, 0.7552], ["O", 0.6117, 0.6168, 0.0753], ["O", 0.6778, 0.9656, 0.1721], ["O", 0.4012, 0.2004, 0.318], ["In", 0.3607, 0.0169, 0.9102], ["O", 0.9797, 0.6172, 0.1292], ["N", 0.5812, 0.3638, 0.8596], ["O", 0.487, 0.8164, 0.1512], ["O", 0.6453, 0.1468, 0.4812], ["O", 0.5219, 0.103, 0.9156], ["In", 0.377, 0.4182, 0.1415]]}, "structure_after_r2scan": {"lattice_angstrom": [[11.409, -0.089, -0.104], [-0.089, 11.561, 0.024], [-0.104, 0.024, 12.082]], "sites_fractional": [["O", 0.8449, 0.9613, 0.8363], ["O", 0.3366, 0.6895, 0.3923], ["O", 0.3477, 0.5973, 0.2168], ["N", 0.3192, 0.7997, 0.664], ["B", 0.7875, 0.0401, 0.769], ["O", 0.8493, 0.2946, 0.7417], ["In", 0.1528, 0.6087, 0.2069], ["O", 0.7684, 0.4314, 0.123], ["B", 0.787, 0.3953, 0.4278], ["O", 0.8636, 0.6609, 0.5385], ["O", 0.8563, 0.3443, 0.3495], ["O", 0.0724, 0.0478, 0.0003], ["In", 0.6543, 0.5284, 0.2254], ["N", 0.0224, 0.8626, 0.1847], ["B", 0.586, 0.0296, 0.8404], ["O", 0.1836, 0.5496, 0.5326], ["B", 0.4036, 0.6361, 0.3177], ["B", 0.178, 0.4311, 0.5322], ["B", 0.3968, 0.3864, 0.5935], ["B", 0.1121, 0.3327, 0.1686], ["In", 0.7296, 0.7994, 0.508], ["In", 0.1184, 0.2211, 0.9604], ["In", 0.7701, 0.2192, 0.5879], ["In", 0.809, 0.2702, 0.1858], ["O", 0.4264, 0.504, 0.5603], ["In", 0.478, 0.8203, 0.7676], ["In", 0.6658, 0.7805, 0.1313], ["O", 0.1048, 0.9996, 0.6777], ["B", 0.6213, 0.6354, 0.6915], ["O", 0.082, 0.3921, 0.4682], ["O", 0.3183, 0.1149, 0.6024], ["In", 0.3041, 0.1251, 0.2029], ["O", 0.5194, 0.613, 0.3339], ["N", 0.8088, 0.81, 0.0156], ["In", 0.3295, 0.6562, 0.559], ["O", 0.8797, 0.1223, 0.4757], ["In", 0.9638, 0.9796, 0.5514], ["B", 0.9078, 0.7251, 0.644], ["O", 0.8269, 0.3889, 0.5367], ["O", 0.8468, 0.6778, 0.7416], ["O", 0.4416, 0.9688, 0.4967], ["O", 0.8725, 0.8438, 0.6279], ["In", 0.9236, 0.4688, 0.0374], ["In", 0.4182, 0.2842, 0.9159], ["N", 0.7539, 0.1741, 0.035], ["O", 0.0357, 0.7075, 0.657], ["O", 0.6582, 0.5226, 0.6737], ["N", 0.1436, 0.1493, 0.3906], ["O", 0.6108, 0.2592, 0.6775], ["O", 0.1251, 0.9445, 0.4506], ["N", 0.5909, 0.6745, 0.8037], ["B", 0.5035, 0.9429, 0.4057], ["In", 0.5579, 0.2914, 0.3634], ["O", 0.6206, 0.9197, 0.8909], ["O", 0.6933, 0.0972, 0.812], ["N", 0.2619, 0.3562, 0.5842], ["O", 0.0755, 0.3933, 0.9563], ["In", 0.2092, 0.2152, 0.6995], ["N", 0.2691, 0.175, 0.8663], ["In", 0.5072, 0.1201, 0.5964], ["N", 0.3806, 0.4574, 0.9709], ["In", 0.2076, 0.768, 0.8066], ["In", 0.5761, 0.1328, 0.1039], ["In", 0.9987, 0.5561, 0.4898], ["O", 0.0611, 0.829, 0.8851], ["In", 0.8322, 0.4894, 0.7217], ["In", 0.7702, 0.9924, 0.0069], ["N", 0.1785, 0.9932, 0.2564], ["B", 0.1481, 0.0286, 0.3684], ["O", 0.1534, 0.2224, 0.1393], ["O", 0.6198, 0.9143, 0.4085], ["O", 0.6566, 0.1819, 0.2585], ["O", 0.037, 0.6381, 0.3408], ["N", 0.1682, 0.5965, 0.777], ["O", 0.5318, 0.3917, 0.2153], ["O", 0.2259, 0.7927, 0.1953], ["In", 0.2616, 0.9439, 0.5757], ["O", 0.0343, 0.2461, 0.6647], ["In", 0.9936, 0.2417, 0.4036], ["In", 0.9929, 0.7713, 0.0316], ["In", 0.3513, 0.7373, 0.0678], ["In", 0.556, 0.5324, 0.9216], ["O", 0.9792, 0.1778, 0.8437], ["N", 0.6783, 0.4423, 0.393], ["O", 0.749, 0.6934, 0.2628], ["B", 0.4518, 0.9212, 0.1969], ["In", 0.7449, 0.2834, 0.8954], ["O", 0.8993, 0.1261, 0.2565], ["B", 0.1482, 0.8751, 0.215], ["O", 0.435, 0.363, 0.7096], ["N", 0.352, 0.8351, 0.91], ["B", 0.5489, 0.3339, 0.7408], ["O", 0.8173, 0.4603, 0.8948], ["O", 0.2022, 0.6422, 0.031], ["O", 0.4553, 0.3025, 0.5176], ["B", 0.0695, 0.6, 0.7064], ["In", 0.5892, 0.5541, 0.4936], ["O", 0.4116, 0.2242, 0.085], ["In", 0.0203, 0.05, 0.1633], ["O", 0.8529, 0.8924, 0.4033], ["N", 0.5967, 0.7097, 0.5956], ["In", 0.0274, 0.9945, 0.8332], ["O", 0.4491, 0.9617, 0.3026], ["O", 0.4085, 0.9986, 0.1172], ["In", 0.747, 0.0428, 0.3446], ["O", 0.0038, 0.5044, 0.6709], ["In", 0.9154, 0.7613, 0.2938], ["O", 0.9948, 0.3473, 0.1664], ["In", 0.7503, 0.7745, 0.8529], ["O", 0.1925, 0.4188, 0.1942], ["In", 0.2891, 0.2308, 0.4563], ["O", 0.5145, 0.0048, 0.7396], ["O", 0.828, 0.0662, 0.6693], ["In", 0.2127, 0.5069, 0.9158], ["B", 0.959, 0.2416, 0.7483], ["O", 0.5865, 0.6214, 0.0718], ["O", 0.6736, 0.9681, 0.1605], ["O", 0.3892, 0.222, 0.3179], ["In", 0.3517, 0.0145, 0.9296], ["O", 0.9871, 0.6143, 0.1135], ["N", 0.5822, 0.3581, 0.8561], ["O", 0.483, 0.8127, 0.1676], ["O", 0.6394, 0.1517, 0.4775], ["O", 0.5178, 0.0979, 0.921], ["In", 0.3761, 0.4217, 0.1447]]}, "notes_on_the_results": {"known_limit": "Against 12 measured cases on GaN and SiC, ten of this method's conduction edges were within about 0.8 eV, as often high as low. MgO's was about 3 eV too low, and that of an oxide of Al and Ti 1.5 eV too high. So a change in the barrier for electrons between insulators was no better than predicting none. "}, "run_times": ["r²SCAN and HSE06 on the channel's crystal in our DFT code (8 atoms): 8 s on 16 vCPUs (Intel Xeon).", "melt, quench and vibrations of the glass with PET-MAD, 6 runs (125 atoms): 2,377 to 2,648 s each on 4 vCPUs (AMD EPYC).", "r²SCAN relaxation of the glass in our DFT code, 6 runs (125 atoms): 367 to 990 s each on 16 vCPUs (AMD EPYC, Intel Xeon).", "levels of the glass in our DFT code, once with HSE06 and twice with dielectric-dependent PBE0, 5 runs (125 atoms): 336 to 1,055 s each on 16 vCPUs (AMD EPYC, Intel Xeon).", "melt and quench of the insulator on the channel with PET-MAD, 10 runs (297 atoms): 1,058 to 1,711 s each on 16 vCPUs (AMD EPYC, Intel Xeon).", "r²SCAN relaxation of the stack in our DFT code, 10 runs (393 atoms): 274 to 633 s each on 16 vCPUs (AMD EPYC, Intel Xeon)."]}